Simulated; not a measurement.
{"material": "amorphous SiO₂/largely crystalline HfO₂ with an oxide layer of 50% Al and 50% Ti, at 3.6×10¹⁴ cations/cm²", "family": "thinner and thicker dipole layers between amorphous silica and largely crystalline hafnia", "design": {"dopant": "Al", "codopant": "Ti", "share": 50, "cations": 4}, "added_cations_1e14_per_cm2": {"Al": 1.81, "Ti": 1.81}, "method": "Learned potentials made this structure. NEP89 quenched the two films, and PET-MAD relaxed them, and then, with every mass set to 25 u, melted the middle of the stack at 5000 K, held it at 3200 K for 4.5 ps, cooled it to 1400 K in 9 ps and then to 100 K, and relaxed it. r²SCAN at 500 eV (PAW, Γ point, dipole correction) then relaxed it for up to 12 steps, towards 0.12 eV/Å. Atoms tagged 0 stayed where the potentials put them, and those tagged 2 moved as one body. The undoped stacks' and crystalline oxides' values were calculated beforehand in the DFT code, with the same PAW files. A threshold shift is the vacuum step of a blank, which is the same stack with a layer of HfO₂, less this stack's. The blank's layer has as many cations as this one. What HSE06 adds to the blank is taken from a blank with eight. No cell was tested for whether bonds still join the silica to the hafnia.", "check_against_measurements": "At this dose the method failed its check. With La, Al and Y, mean shifts from the blank were 0.165 V off, where predicting no shift gives 0.166, though the three came out in the measured order. From the stack with no layer, which wasn't the check's zero, they were 0.05 V off. The measured values were interpolated or scaled from other doses, and the other elements and quantities are unchecked at this one. Measured with Al alone, in other stacks: +40 mV for each 10¹⁴/cm² (Suarez-Segovia et al., IEEE Electron Device Letters), and +0.12 V for 0.56 nm of its oxide (Zheng et al., IEEE Transactions on Electron Devices, 2022). Measured with Ti alone, in other stacks: about +0.25 V for 1 nm of its oxide (Maeng et al., Applied Physics Letters 96, 082905, 2010).", "limits": "There is no silicon channel, gate metal or fixed charge, and the layer was put at the interface by hand. The potentials have no explicit long-range electrostatics. PET-MAD's energies favour large dipoles more than r²SCAN's do, so it probably exaggerates differences between layers. The slab's free faces can set its gap. The melt's height is fixed by an assumed volume for each oxide, which the added thickness mostly repeats.", "note": "This is one small glass. Its step scatters from glass to glass by 0.6 to 1.2 V, depending on the layer, so only the mean of many is a prediction. A state's shares are as the DFT code divides it among the atoms, and another division would give other shares.", "zero_of_the_shifts": "The blank only adds HfO₂ to HfO₂, which should shift nothing, yet its vacuum step lies 0.21 ± 0.05 V from that of the stack with no layer, for an unknown cause. So the zero of these shifts is unsure by about that much, and those from the blank were mostly more negative than the measured ones.", "threshold_shift_of_all_cells_V": {"mean": 0.027, "standard_error": 0.071, "cells": 127, "mean_from_the_stack_with_no_layer": 0.244}, "r2SCAN": {"vacuum_step_hafnia_less_silica_eV": -1.528, "slab_gap_eV": 3.011, "highest_filled_state_shares": {"O": 0.96, "Si": 0.03, "Hf": 0.01, "Ti": 0.0, "Al": 0.0}, "lowest_empty_state_shares": {"O": 0.22, "Si": 0.02, "Hf": 0.03, "Ti": 0.73, "Al": 0.0}, "threshold_shift_V": 0.541, "largest_force_left_eV_per_angstrom": 0.074, "dopants": {"Al": {"effective_coordination_number": 4.94, "oxygen_bond_angstrom": 1.885, "share_of_its_oxygens_on_Si": 0.09, "share_of_its_oxygens_on_Hf": 1.0}, "Ti": {"effective_coordination_number": 3.81, "oxygen_bond_angstrom": 1.82, "share_of_its_oxygens_on_Si": 0.62, "share_of_its_oxygens_on_Hf": 0.38}}, "Si_O_Si_bridges": 40, "oxygens_on_one_Si": 16, "O_O_bonds": 0}, "structure_from_the_learned_potentials": {"cell_angstrom": [10.5, 10.5, 27.0], "elements": "O O Si O O O O O O Si Si O Si Si Si O O O Si O O O Si O O O Si Si O O Si O O O Si O Si O O Si O O O O O Si O Si O Si Si O O Si Si Si O O O O O Si O O O O Si Si O O O O Hf Hf O Hf O O Hf O Hf O O Hf Hf O Hf O Hf O O O O O O Hf O O O O O Hf O Hf O O Hf Hf O O Hf O O O O O O O O O Hf O O O O Hf O O Hf Hf Hf O O Hf O Hf Hf O O O O O Hf O O O Ti Al O Al O O O Ti O", "tags": "10000100011111010100010000011110100100011101110110011100100100010010101011121212111122212122221111112211112121212221212212112212111122222222112211111111111", "positions_angstrom": [[5.342, 4.124, 10.051], [2.27, 1.735, 8.267], [4.449, 5.534, 6.07], [8.019, 7.15, 5.077], [8.524, 3.012, 6.302], [1.191, 3.187, 11.883], [5.318, 6.712, 5.329], [0.569, 9.319, 8.517], [6.514, 10.289, 7.567], [2.786, 0.791, 9.495], [0.339, 9.462, 14.311], [5.673, 8.404, 9.525], [0.615, 1.68, 11.446], [1.66, 9.644, 18.116], [6.81, 8.898, 8.385], [10.165, 1.82, 10.139], [5.598, 1.404, 5.704], [8.311, 9.058, 9.016], [6.651, 0.181, 5.969], [6.735, 7.722, 7.275], [9.37, 0.597, 7.721], [5.124, 0.525, 16.153], [8.494, 4.187, 7.414], [1.124, 5.967, 8.193], [9.398, 8.479, 6.768], [2.342, 7.92, 7.046], [1.857, 1.486, 6.68], [2.161, 5.658, 9.635], [4.008, 1.679, 10.121], [8.762, 6.063, 16.014], [9.218, 3.079, 9.928], [7.057, 4.287, 8.115], [4.86, 3.011, 12.12], [2.818, 5.676, 5.976], [5.484, 4.293, 8.459], [4.546, 10.006, 13.409], [4.62, 2.615, 6.202], [8.17, 0.663, 5.532], [8.886, 5.684, 6.998], [4.502, 7.689, 10.477], [3.024, 8.753, 17.794], [5.199, 6.851, 11.736], [1.88, 10.378, 6.448], [3.521, 8.675, 11.293], [10.244, 5.156, 13.214], [0.358, 4.627, 11.817], [4.791, 5.529, 7.665], [4.065, 3.216, 10.639], [7.506, 7.921, 12.219], [1.972, 9.331, 7.681], [1.638, 6.504, 6.726], [2.879, 4.147, 9.926], [10.146, 1.19, 12.61], [6.662, 6.562, 12.431], [9.27, 1.555, 6.398], [6.573, 7.714, 5.655], [1.228, 5.75, 10.97], [0.367, 1.914, 6.121], [4.869, 4.063, 5.47], [7.663, 2.708, 10.298], [4.868, 2.918, 7.804], [9.285, 6.987, 6.116], [3.149, 9.836, 8.673], [9.585, 4.32, 10.875], [9.59, 3.572, 8.442], [6.321, 9.27, 5.183], [7.94, 8.958, 13.396], [9.541, 9.507, 8.024], [1.797, 0.725, 10.804], [3.066, 2.214, 5.882], [3.42, 6.709, 9.671], [0.346, 6.641, 5.724], [6.644, 2.034, 16.678], [8.42, 4.599, 17.773], [8.439, 1.057, 16.373], [3.32, 0.901, 20.386], [6.802, 0.392, 18.218], [8.569, 9.993, 19.907], [4.965, 9.898, 17.79], [6.818, 7.588, 21.92], [0.077, 1.72, 16.625], [6.591, 1.95, 14.645], [10.083, 3.476, 17.685], [6.817, 7.077, 16.002], [10.319, 6.148, 20.397], [3.315, 4.774, 21.871], [8.572, 3.484, 21.493], [6.919, 5.994, 13.976], [5.07, 8.736, 21.491], [7.952, 3.216, 13.024], [1.57, 7.265, 20.105], [5.068, 2.019, 20.1], [5.07, 7.267, 20.102], [3.317, 10.025, 21.854], [10.194, 5.941, 18.29], [10.142, 7.474, 16.816], [9.754, 2.993, 15.014], [0.392, 8.679, 18.174], [10.361, 0.374, 14.984], [0.707, 8.425, 15.48], [10.318, 7.587, 21.92], [3.319, 6.148, 20.397], [3.587, 0.837, 18.313], [1.365, 4.68, 17.802], [5.308, 8.164, 16.89], [1.872, 2.921, 17.006], [6.818, 6.151, 20.394], [8.721, 1.422, 14.025], [10.323, 2.334, 21.913], [3.17, 1.744, 14.972], [8.569, 8.738, 21.492], [1.639, 0.342, 17.01], [8.574, 4.743, 19.914], [1.573, 2.018, 20.095], [1.565, 9.99, 19.907], [7.48, 3.93, 16.058], [6.822, 10.03, 21.863], [3.366, 5.604, 18.204], [5.075, 9.991, 19.908], [10.324, 4.777, 21.871], [3.426, 7.094, 16.403], [3.319, 2.331, 21.92], [1.633, 9.577, 13.346], [3.425, 7.624, 14.512], [5.065, 4.741, 19.914], [5.069, 3.484, 21.495], [6.856, 6.009, 18.127], [6.82, 4.777, 21.865], [4.799, 1.271, 14.128], [5.222, 4.644, 17.799], [8.697, 4.6, 14.397], [4.667, 2.951, 16.96], [8.568, 7.267, 20.103], [10.321, 0.899, 20.387], [6.819, 2.337, 21.916], [1.57, 8.734, 21.491], [6.819, 0.902, 20.388], [3.322, 7.585, 21.923], [10.319, 10.028, 21.862], [8.571, 2.018, 20.1], [5.037, 5.832, 16.135], [8.41, 8.558, 17.148], [1.572, 3.483, 21.493], [1.57, 4.739, 19.912], [7.611, 0.003, 13.139], [6.875, 3.329, 18.322], [6.789, 3.571, 11.625], [8.514, 10.213, 17.893], [9.553, 8.81, 13.56], [3.235, 1.784, 16.751], [9.995, 0.706, 18.298], [7.185, 5.299, 11.547], [7.142, 8.503, 14.733], [3.259, 8.817, 13.117], [1.547, 6.166, 16.482]]}, "structure_after_r2SCAN": {"cell_angstrom": [10.5, 10.5, 27.0], "elements": "O O Si O O O O O O Si Si O Si Si Si O O O Si O O O Si O O O Si Si O O Si O O O Si O Si O O Si O O O O O Si O Si O Si Si O O Si Si Si O O O O O Si O O O O Si Si O O O O Hf Hf O Hf O O Hf O Hf O O Hf Hf O Hf O Hf O O O O O O Hf O O O O O Hf O Hf O O Hf Hf O O Hf O O O O O O O O O Hf O O O O Hf O O Hf Hf Hf O O Hf O Hf Hf O O O O O Hf O O O Ti Al O Al O O O Ti O", "tags": "10000100011111010100010000011110100100011101110110011100100100010010101011121212111122212122221111112211112121212221212212112212111122222222112211111111111", "positions_angstrom": [[5.339, 4.137, 10.045], [2.27, 1.735, 8.267], [4.449, 5.534, 6.07], [8.019, 7.15, 5.077], [8.524, 3.012, 6.302], [1.316, 3.243, 11.823], [5.318, 6.712, 5.329], [0.569, 9.319, 8.517], [6.514, 10.289, 7.567], [2.809, 0.798, 9.485], [0.298, 9.694, 14.083], [5.66, 8.449, 9.49], [0.678, 1.741, 11.423], [1.726, 9.988, 17.898], [6.81, 8.898, 8.385], [10.244, 1.85, 10.1], [5.598, 1.404, 5.704], [8.312, 9.056, 9.01], [6.651, 0.181, 5.969], [6.735, 7.722, 7.275], [9.37, 0.597, 7.721], [4.945, 0.911, 16.016], [8.494, 4.187, 7.414], [1.124, 5.967, 8.193], [9.398, 8.479, 6.768], [2.342, 7.92, 7.046], [1.857, 1.486, 6.68], [2.178, 5.707, 9.586], [4.019, 1.721, 10.104], [8.804, 6.324, 15.844], [9.279, 3.098, 9.935], [7.057, 4.287, 8.115], [4.776, 3.134, 12.109], [2.818, 5.676, 5.976], [5.484, 4.293, 8.459], [4.49, 10.461, 13.139], [4.62, 2.615, 6.202], [8.17, 0.663, 5.532], [8.886, 5.684, 6.998], [4.488, 7.747, 10.426], [3.081, 9.062, 17.605], [5.218, 6.897, 11.642], [1.88, 10.378, 6.448], [3.542, 8.773, 11.225], [10.381, 5.287, 13.153], [0.464, 4.68, 11.785], [4.791, 5.529, 7.665], [4.026, 3.263, 10.604], [7.503, 8.107, 11.97], [1.972, 9.331, 7.681], [1.638, 6.504, 6.726], [2.896, 4.194, 9.831], [10.155, 1.368, 12.57], [6.732, 6.715, 12.232], [9.27, 1.555, 6.398], [6.573, 7.714, 5.655], [1.292, 5.811, 10.936], [0.367, 1.914, 6.121], [4.869, 4.063, 5.47], [7.713, 2.772, 10.3], [4.868, 2.918, 7.804], [9.285, 6.987, 6.116], [3.149, 9.836, 8.673], [9.675, 4.328, 10.879], [9.59, 3.572, 8.442], [6.321, 9.27, 5.183], [7.962, 9.189, 13.104], [9.541, 9.507, 8.024], [1.837, 0.749, 10.799], [3.066, 2.214, 5.882], [3.415, 6.774, 9.62], [0.346, 6.641, 5.724], [6.61, 2.329, 16.495], [8.467, 4.88, 17.581], [8.405, 1.335, 16.182], [3.361, 1.227, 20.17], [6.815, 0.7, 17.998], [8.61, 10.318, 19.692], [4.966, 10.217, 17.597], [6.859, 7.913, 21.705], [0.157, 2.018, 16.391], [6.548, 2.156, 14.473], [10.135, 3.785, 17.444], [6.883, 7.413, 15.838], [10.36, 6.474, 20.182], [3.356, 5.1, 21.655], [8.614, 3.81, 21.278], [7.037, 6.181, 13.763], [5.112, 9.061, 21.276], [7.954, 3.452, 12.94], [1.612, 7.59, 19.889], [5.109, 2.345, 19.885], [5.111, 7.592, 19.887], [3.358, 10.35, 21.638], [10.252, 6.234, 18.087], [10.188, 7.758, 16.627], [9.797, 3.178, 14.827], [0.47, 9.004, 17.915], [10.262, 0.512, 14.889], [0.666, 8.573, 15.172], [10.359, 7.912, 21.704], [3.361, 6.473, 20.182], [3.549, 1.137, 18.142], [1.421, 4.967, 17.592], [5.384, 8.508, 16.699], [1.93, 3.194, 16.845], [6.86, 6.477, 20.179], [8.654, 1.61, 13.935], [10.364, 2.66, 21.698], [3.112, 2.168, 14.73], [8.611, 9.064, 21.276], [1.712, 0.617, 16.72], [8.616, 5.069, 19.699], [1.615, 2.344, 19.88], [1.606, 10.316, 19.691], [7.543, 4.157, 15.862], [6.863, 10.356, 21.648], [3.423, 5.934, 18.006], [5.116, 10.317, 19.692], [10.365, 5.102, 21.656], [3.486, 7.411, 16.234], [3.36, 2.657, 21.705], [1.625, 9.925, 13.194], [3.5, 8.038, 14.387], [5.106, 5.066, 19.699], [5.11, 3.809, 21.28], [6.914, 6.32, 17.919], [6.861, 5.103, 21.65], [4.708, 1.736, 13.827], [5.263, 4.972, 17.598], [8.757, 4.836, 14.26], [4.679, 3.303, 16.756], [8.609, 7.593, 19.887], [10.362, 1.225, 20.172], [6.86, 2.663, 21.701], [1.611, 9.06, 21.276], [6.86, 1.227, 20.173], [3.363, 7.91, 21.708], [10.36, 10.354, 21.647], [8.612, 2.344, 19.885], [5.103, 6.172, 15.934], [8.446, 8.855, 16.93], [1.613, 3.809, 21.278], [1.611, 5.065, 19.696], [7.632, 0.235, 12.87], [6.896, 3.641, 18.123], [6.834, 3.74, 11.53], [8.547, 10.541, 17.64], [9.577, 9.043, 13.227], [3.303, 2.046, 16.51], [10.049, 1.014, 18.063], [7.256, 5.456, 11.318], [7.205, 8.74, 14.472], [3.262, 9.187, 12.991], [1.623, 6.455, 16.285]]}, "run_times": ["melt and quench of 2 cells with the learned potential PET-MAD, 64 runs (155 atoms): 1,878 to 4,129 s each on 4 vCPUs (AMD EPYC, Intel Xeon).", "r²SCAN relaxation, 128 runs (155 atoms): 105 to 705 s each on 16 vCPUs (AMD EPYC, Intel Xeon).", "HSE06 single point, 4 runs (155 atoms): 358 to 824 s each on 16 vCPUs (AMD EPYC, Intel Xeon)."]}